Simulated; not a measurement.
{"formula": "Ba3CuSb2O9", "space_group": "Cmc2_1", "property": "band gap", "method": {"name": "HSE06, without phonons or spin–orbit coupling, but for the values that name the coupling", "program": "dft", "known_error": "In our tests on nine magnetic oxides of copper, HSE06's gap was always wider than the measured one, by 1.4 eV on average."}, "notes": ["Whether the gap is direct is judged in the zone of the magnetic cell, which is twice as large as the crystal's primitive cell and folds its bands.", "That is with the moments along c, and is only an estimate, since a magnet's band edges may be other states in the two methods.", "The remaining notes are on the crystal's structure and ground state.", "r²SCAN can choose the wrong magnetic order, or give one to a crystal that really has none."], "structure": {"cell": {"a": 5.776, "b": 10.133, "c": 14.414}, "sites": [["Ba", "4a", 0, 0.0069, 0], ["Ba", "4a", 0, 0.321, 0.332], ["Ba", "4a", 0, 0.3397, 0.6371], ["Cu", "4a", 0, 0.3271, 0.0968], ["Sb", "4a", 0, 0.014, 0.7443], ["Sb", "4a", 0, 0.3494, 0.9078], ["O", "4a", 0, 0.1379, 0.1638], ["O", "4a", 0, 0.1698, 0.8365], ["O", "4a", 0, 0.4858, 0.4768], ["O", "8b", 0.2276, 0.2743, 0.9953], ["O", "8b", 0.2464, 0.0803, 0.3248], ["O", "8b", 0.2467, 0.0996, 0.6737]], "relaxed_in": "r²SCAN", "starting_structure": "a calculated one from the Materials Project"}, "values": {"band_gap_eV": 2.21, "gap_type": "direct", "least_direct_gap_eV": 2.21, "band_gap_with_spin_orbit_eV": 2.21, "sizes_of_the_largest_moments_within_atomic_spheres_μB": {"Cu": 0.74}}, "ground_state": {"method": "r²SCAN", "program": "dft", "energy_above_hull_meV_per_atom": 0, "band_gap_eV": 0.77, "band_gap_with_spin_orbit_eV": 0.77, "magnetic_order": "antiferromagnetic"}, "notes_on_the_results": {"notes": ["Spin–orbit coupling doesn't change the gap in r²SCAN on this structure, and so is taken not to change HSE06's.", "The remaining notes are on the crystal's structure and ground state.", "The crystal's relaxation began in space group P6_3mc with 30 atoms in the primitive cell, and didn't keep that symmetry."]}, "run_times": {"this_property": ["HSE06 single point with band energies (60 atoms, 8 k-points, bands at 4 k-points, spin-polarised): 2.8 min on 32 vCPUs (AMD EPYC)."]}}